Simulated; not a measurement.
{"formula": "BaGeO3", "space_group": "P-1", "property": "refractive index and optical absorption", "method": {"name": "r²SCAN by independent particles, moved to HSE06's gap, without excitons, local fields, phonons or spin–orbit coupling", "program": "dft", "known_error": "In our tests on 54 crystals with direct gaps over 1.2 eV, it missed the refractive index measured below the gap by 3% on average, while Abbe numbers were about a quarter too high, and absorption near the edge was often only half the measured."}, "notes": ["The remaining notes are on the crystal's structure and ground state.", "The gap in r²SCAN is typically 20 to 30% too narrow, by our tests."], "caution": "The crystal's structure or ground state is in some doubt; see the notes after the results.", "values": {"refractive_index_at_long_wavelengths": 1.7, "electronic_permittivity": 2.91, "refractive_index_at_589_nm": 1.73, "refractive_index_at_589_nm_by_polarisation": {"at 50° from a": 1.71, "at 38° from b": 1.72, "at 35° from c": 1.74}, "birefringence_at_long_wavelengths": 0.027, "birefringence_at_589_nm": 0.028, "abbe_number": 47, "onset_of_direct_absorption_at_1_per_μm_eV": 5.48, "onset_above_band_gap_eV": 0.3, "onset_of_direct_absorption_at_10_per_μm_eV": 6.37, "direct_absorption_at_589_nm_per_μm": 0, "efficiency_of_an_ideal_solar_cell_0.5_μm_thick_by_direct_absorption_percent": 0.0}, "measured": ["Measured on BaGeO3 (hexagonal): refractive index 1.678 (at 589 nm, least principal value).", "Measured on BaGeO3 (hexagonal): refractive index 1.726 (at 589 nm, greatest principal value)."], "structure": {"cell": {"a": 7.509, "b": 8.056, "c": 9.485, "alpha": 106.51, "beta": 93.73, "gamma": 95.13}, "sites": [["Ba", "2i", 0.0507, 0.2577, 0.4928], ["Ba", "2i", 0.2054, 0.9403, 0.1242], ["Ba", "2i", 0.3171, 0.4816, 0.2195], ["Ge", "2i", 0.2101, 0.5582, 0.8301], ["Ge", "2i", 0.2422, 0.1508, 0.8021], ["Ge", "2i", 0.4329, 0.8036, 0.6527], ["O", "2i", 0.0195, 0.55, 0.7151], ["O", "2i", 0.0485, 0.06, 0.6847], ["O", "2i", 0.1987, 0.1694, 0.9821], ["O", "2i", 0.2101, 0.6141, 0.0182], ["O", "2i", 0.2941, 0.7124, 0.4941], ["O", "2i", 0.311, 0.3559, 0.7675], ["O", "2i", 0.3388, 0.2157, 0.3487], ["O", "2i", 0.3807, 0.7112, 0.8004], ["O", "2i", 0.4297, 0.0336, 0.7457]], "relaxed_in": "r²SCAN", "starting_structure": "a calculated one from the Alexandria database"}, "ground_state": {"method": "r²SCAN", "program": "dft", "energy_above_hull_meV_per_atom": 51, "magnetic_order": "none"}, "notes_on_the_results": {"notes": ["Every transition is moved up by 1.10 eV, which makes the least direct gap 5.24 eV, as in HSE06. The band gap in HSE06 is 5.18 eV, and without phonons nothing is absorbed between the two.", "The transition across r²SCAN's least direct gap, at Γ, is weak: its Kane energy 2|p|²/m is 0.24 eV, as a mean over polarisations. The first transition at that point whose mean Kane energy is 1 eV or more lies 0.35 eV higher.", "Some polarisation reaches 1 per μm at 5.34 eV, and at 5.60 eV all of them do, a spread of 0.25 eV. The first polarisation lies at 41° from a and the last at 38° from c, 89° apart.", "Up to 12 eV, the mean ε₂, smoothed by 0.1 eV, has peaks of 2.7 at 8.5 eV and 3.2 at 11.2 eV.", "The onsets share the error of HSE06's gap. In our tests on crystals other than halides to which it gave 4 to 6 eV, HSE06 missed 14 measured band gaps by 0.4 eV on average, nearly always too narrow, and 28 edges of absorption by as much, either way.", "The remaining notes are on the crystal's structure and ground state.", "The crystal lies 51 meV per atom above another structure of this formula, one from OQMD in space group C2/c.", "Another structure of this formula, one from the Materials Project in space group P2_12_12_1, lies 37 meV per atom below the crystal."]}, "run_times": {"this_property": ["HSE06 single point with band energies (30 atoms, 12 k-points, bands at 6 k-points): 32 s on 16 vCPUs (AMD EPYC).", "r²SCAN single point with independent-particle optics (30 atoms, 36 k-points, 264 bands, k·p interpolation between the k-points): 57 s on 16 vCPUs (AMD EPYC).", "r²SCAN single point with independent-particle optics (30 atoms, 36 k-points, 1 k-point for the optics, 88 empty bands): 26 s on 16 vCPUs (AMD EPYC).", "Together these used 31 vCPU-minutes."]}}